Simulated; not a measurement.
{"formula": "TlSO2Br", "space_group": "Pmmn", "property": "effective masses", "method": {"name": "r²SCAN+rVV10 without spin–orbit coupling or phonons, as the bare bands' conductivity masses, averaged over each edge's carriers at 300 K", "program": "The DFT code and BoltzTraP2 26.3.1", "known_error": "In our tests against HSE06 with spin–orbit coupling, r²SCAN's mean masses were 8% off for the electrons of 12 semiconductors and 13% off for the holes of nine, which were mostly too light."}, "notes": ["The layers lie in the ab plane.", "A carrier's mass is the harmonic mean over directions.", "The distance to the next band is the least at one k-point, among the states within 0.1 eV of the edge.", "Spin–orbit coupling on its heavy atoms can change the masses markedly.", "Coordinates of k are in the reciprocal axes of the conventional cell.", "The remaining notes are on the crystal's structure and ground state.", "The gap in r²SCAN+rVV10 is typically 20 to 30% too narrow, by our tests."], "values": {"electron_mass_mₑ": 0.89, "electron_masses_by_direction_mₑ": {"along a": 0.35, "along b": 3.7, "along c": 4.5}, "electron_mass_within_layers_mₑ": 0.64, "electron_density_of_states_mass_mₑ": 3.4, "effective_density_of_conduction_states_at_300_K_per_cm3": 1.6e+20, "conduction_bottom_at": "zone-boundary point k = (0.5, 0.5, 0.5)", "distance_to_the_next_conduction_band_eV": 0.0, "hole_mass_mₑ": 0.65, "hole_masses_by_direction_mₑ": {"along a": 0.26, "along c": 1.5, "along b": 13}, "hole_mass_within_layers_mₑ": 0.51, "hole_density_of_states_mass_mₑ": 2.8, "effective_density_of_valence_states_at_300_K_per_cm3": 1.2e+20, "valence_top_at": "near k = (0.44, 0.03, 0.5)", "distance_to_the_next_valence_band_eV": 0.0}, "structure": {"origin_choice": 2, "cell": {"a": 5.26, "b": 5.906, "c": 7.279}, "sites": [["Tl", "2a", 0.25, 0.25, 0.242], ["S", "2a", 0.25, 0.25, 0.7473], ["Br", "2b", 0.25, 0.75, 0.4306], ["O", "4e", 0.25, 0.0434, 0.858]], "relaxed_in": "r²SCAN+rVV10", "starting_structure": "a calculated one, made by putting other elements into a structure from the Materials Project or the Crystallography Open Database and relaxing it with the learned potential PET-OMat"}, "ground_state": {"method": "r²SCAN+rVV10", "program": "dft", "energy_above_hull_meV_per_atom": 50, "magnetic_order": "none"}, "notes_on_the_results": {"notes": ["Two bands meet at the conduction bottom, to within 5 meV.", "The interpolation failed our checks on a uniform k-mesh of 240 points, so these masses are from one of 1,728, with any finer points near the band edges.", "The remaining notes are on the crystal's structure and ground state.", "The crystal's relaxation began in space group P2_1/m with 10 atoms in the primitive cell, and ended within 0.03 Å of the higher symmetry of space group Pmmn."]}, "run_times": {"this_property": ["r²SCAN+rVV10 single point with band energies, 15 runs (10 atoms, 48 k-points): from 5 s (bands at 74 k-points) to 50 s (bands at 2,131 k-points) on 16 vCPUs, summing to 4.2 min.", "r²SCAN+rVV10 single point with band energies, 3 runs (10 atoms, 48 k-points): from 8 s (bands at 1 k-point) to 11 s (bands at 2 k-points) on 4 vCPUs (Intel Xeon), summing to 28 s.", "BoltzTraP2, band interpolation and Boltzmann transport (10 atoms, 4 bands, 545 irreducible k-points): 5 s on 4 vCPUs (AMD EPYC).", "BoltzTraP2, band interpolation and Boltzmann transport, 2 runs (10 atoms, 4 bands): 19 s (1,646 irreducible k-points) and 2.0 min (4,722 irreducible k-points) on 32 vCPUs (AMD EPYC).", "Together these used 2.4 vCPU-hours."]}}